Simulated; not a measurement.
{"formula": "SrCa2Ge4", "space_group": "Immm", "property": "orbital make-up of the electronic states", "method": {"name": "r²SCAN, with Löwdin's projections of the states", "program": "our DFT code", "known_error": "In our tests on 61 crystals, our DFT code and VASP agreed within 0.05 eV on a centre and 1 point on a share nine times in ten, but another choice of orbitals often changes a share by 10 to 60% of itself, and typically moves a centre by 0.1 eV, or by 0.3 for an early metal's d and 0.7 for a metal's p."}, "notes": ["Our DFT code projects the states on free atoms' orbitals, made orthogonal by Löwdin's method, and our own script averages over energy, so counts and shares are approximate.", "A shell's centre is the mean energy of the middle 80% of its filled states, over all its element's atoms, and its marks are the means around their 10% and 90% points. Its count includes its share of the bonds, so a formally empty shell has one too.", "Energies are from the Fermi level, and states are counted down to −17 eV. A shell may have gaps between its marks, so its centre is a mean and needn't be a level. Weight in a distant band can pull a mark far out, and the centre too.", "Densities of states are of both spins, and are converged to about 5%, except beside narrow peaks and in dips. Those at the Fermi level are averaged over about 0.1 eV, so beside a steep edge they take in its tail.", "The rest of the states lies in shells that aren't named, such as most elements' outer s, or in no orbital, as between the atoms. Most metals' empty p shells aren't projected on, so their neighbours' counts and shares take in part of that weight.", "The empty d shells of Sr and Ca are projected on for the shares, and not for the counts.", "The d shells of Sr and Ca are wide enough to take in part of the neighbours' states, so their weight at the Fermi level can be too high."], "structure": {"cell": {"a": 4.063, "b": 4.619, "c": 18.599}, "sites": [["Sr", "2a", 0, 0, 0], ["Ca", "4j", 0.5, 0, 0.1827], ["Ge", "4i", 0, 0, 0.4283], ["Ge", "4j", 0.5, 0, 0.3464]], "relaxed_in": "r²SCAN", "starting_structure": "a calculated one from the Alexandria database"}, "values": {"filled_shells": {"Ge 4s": {"electrons_per_atom": 1.5, "centre_eV": -8.76, "lower_mark_eV": -11.1, "upper_mark_eV": -4.1}, "Ge 4p": {"electrons_per_atom": 3.4, "centre_eV": -2.86, "lower_mark_eV": -7.0, "upper_mark_eV": -0.9}}, "states_at_the_fermi_level_per_eV_per_atom": 0.37, "mean_states_per_eV_per_atom_in_ranges_from_the_fermi_level": {"−1.5 to 0 eV": 0.33, "−0.3 to 0 eV": 0.37, "0 to 0.3 eV": 0.37, "0 to 1.5 eV": 0.45}, "shares_at_the_fermi_level_percent": {"Ge 4p": 49, "Ca 3d": 27, "Ge 4s": 9, "Sr 4d": 9, "the rest": 6}, "states_at_the_fermi_level_per_eV_per_atom_of_its_element": {"Sr 4d": 0.22, "Ca 3d": 0.35, "Ge 4s": 0.059, "Ge 4p": 0.32}}, "ground_state": {"method": "r²SCAN", "program": "our DFT code", "energy_above_hull_meV_per_atom": 33, "magnetic_order": "none"}, "notes_on_the_results": {"notes": ["Within 1.5 eV of the Fermi level the density of states, per eV and atom and averaged over about 0.1 eV, is highest (0.69) at +0.65 eV. It stays above half of that from −0.28 to +1.23 eV. Within 1.5 eV of the Fermi level it is lowest (0.28) at −0.55 eV."]}, "run_times": {"this_property": ["Our DFT code, r²SCAN single point with density of states, 2 runs (7 atoms, 9×9×9 k-mesh, 17×17×17 k-mesh for the density of states): 37 to 41 s each on 16 vCPUs (AMD EPYC).", "Of these, the runs added for the analysis of the shells (methods run: r²SCAN) used 11 vCPU-minutes.", "Of these, the runs added for the analysis of the Fermi level (methods run: r²SCAN) used 9.9 vCPU-minutes.", "A calculation may also rest on runs that weren't added for it."]}}